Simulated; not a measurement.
{"formula": "Ti2CoIn", "space_group": "P4/mmm", "property": "altermagnetism and spin splitting", "method": {"name": "r²SCAN", "program": "dft", "known_error": "Its classing of a given order agreed with a second analysis for all 137 antiferromagnets in our tests, so it is as sure as the calculated order and structure."}, "notes": ["These values belong to the calculated collinear order, which may well not be the real one, and another order would have others.", "The remaining notes are on the crystal's structure and ground state.", "r²SCAN puts the magnetic metals Cr, Fe and Co too low in energy beside many of their compounds, so one that has been made can seem unstable, most of all where that element is among its competing phases.", "r²SCAN can give a metal moments that are too large, or that the real one lacks, and can choose the wrong order."], "caution": "The crystal's structure or ground state is in some doubt; see the notes after the results.", "values": {"is_altermagnet": false, "largest_spin_moment_within_a_sphere_μB": 1.69}, "structure": {"cell": {"a": 3.19, "c": 6.449}, "sites": [["Ti", "2g", 0, 0, 0.2103], ["Co", "1c", 0.5, 0.5, 0], ["In", "1d", 0.5, 0.5, 0.5]], "relaxed_in": "r²SCAN", "starting_structure": "a calculated one from the Alexandria database"}, "ground_state": {"method": "r²SCAN", "program": "dft", "energy_above_hull_meV_per_atom": 63, "magnetic_order": "antiferromagnetic"}, "notes_on_the_results": {"notes": ["In the calculated order, spins are parallel out to 6.38 Å, and opposed in all of the Co–Co pairs at 6.45 Å and in none at 7.13 Å. The real crystal's pattern can be another.", "It isn't an altermagnet, since a translation takes one spin's atoms to the other's, which makes the two spins' bands the same at every k-point. None of the orders that were searched is one.", "The remaining notes are on the crystal's structure and ground state.", "The crystal's relaxation moved far from the starting structure."]}}